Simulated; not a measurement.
{"formula": "Na3PS4", "space_group": "P-42_1c", "property": "the optical frequencies, with the atoms that move in each", "method": {"name": "lattice dynamics at Γ, starting from the crystal as relaxed in OFR2", "program": "VASP 6.6.1", "run_in": "OFR2", "as_run": ["VASP calculated the vibrations at Γ from displacements in OFR2, for the relaxed crystal."], "in_general": "The harmonic frequencies at the zone centre of the primitive cell are calculated in the ground state's own method and magnetic order, for a metal or an insulator. They leave out the longitudinal shift, anharmonicity and the rest of the zone, so they can't show that a crystal is stable. Against 15 or more crystals' measurements, r²SCAN's and HSE06's highest frequency was typically 2 or 3% off, more if soft. Our DFT code gives the force constants, or VASP the forces on displaced atoms, from which our own scripts take them. The scripts impose the crystal's symmetry and the acoustic sum rule, and find the modes."}, "notes": ["VASP calculated the vibrations at Γ from displacements in OFR2, for the relaxed crystal."], "values": {"lowest_optical_vibration_at_Γ_in_cm⁻¹": 28, "highest_vibration_at_Γ_without_the_longitudinal_shift_in_cm⁻¹": 545}, "structure": {"cell": {"a": 6.862, "c": 7.013}, "sites": [["Na", "2a", 0, 0, 0], ["Na", "4d", 0, 0.5, 0.0765], ["P", "2b", 0, 0, 0.5], ["S", "8e", 0.1542, 0.1928, 0.3318]], "relaxed_in": "OFR2", "starting_structure": "a measured one from the Crystallography Open Database"}, "notes_on_the_results": {"notes": ["Optical vibrations at Γ in cm⁻¹, each with the element that has the largest share of its kinetic energy: 28 (×2, 66% Na), 76 (84% Na), 81 (×2, 67% Na), 99 (83% Na), 99 (57% S), 100 (×2, 51% S), 117 (×2, 60% S), 121 (55% S), 137 (×2, 62% S), 150 (86% S), 157 (89% Na), 159 (×2, 86% Na), 165 (×2, 74% Na), 178 (81% Na), 178 (53% Na), 185 (80% Na), 201 (×2, 71% Na), 206 (×2, 75% Na), 208 (98% S), 208 (98% S), 223 (98% S), 224 (99% S), 262 (88% S), 264 (82% S), 276 (×2, 85% S), 277 (×2, 80% S), 395 (100% S), 396 (100% S), 512 (62% P), 513 (×2, 62% P), 544 (65% P), 545 (×2, 65% P). In a polar crystal these are the transverse frequencies.", "Each element's frequency in cm⁻¹, if one of its atoms moved in every primitive cell, all in step, with the other atoms held, as a root mean square over sites and directions: Na 151, P 436 and S 260. The root mean square of all the frequencies at Γ, with the three acoustic ones as zero, is 257 cm⁻¹."]}, "run_times": {"this_calculation": ["VASP, OFR2 forces in one displaced cell for Γ phonons, 18 runs (16 atoms, 48 k-points): 3.0 to 4.5 min each on 16 vCPUs, summing to 66 min."]}}